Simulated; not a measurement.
{"material": "amorphous Ga₀.₆Al₀.₄O₁.₅ on InP", "family": "amorphous insulators on silicon, germanium and other cubic channels", "design": {"channel": "InP", "host": "Ga", "guest": "Al", "share": 0.4, "nitrogen": 0}, "what": "one cell of amorphous Ga₀.₆Al₀.₄O₁.₅", "formula": "Al20Ga30O75", "method": "Quenched from the melt with the learned potential PET-MAD, which also gave the vibrations, and relaxed with its cell in r²SCAN (our DFT code). The gap with vibrations is from one snapshot, so its difference from the gap at rest is noisy. A gap is at Γ. It passes over one filled level for every 20 anions, and up to as many empty ones that are spread over fewer than ten atoms. The optical permittivity is from r²SCAN in VASP.", "check_against_measurements": {"summary": "This method failed its check, against internal photoemission from one group on 12 channels and photoemission from seven groups on silicon. Between channels, a change in the insulator's conduction edge over the channel's valence edge was 0.68 eV off (root mean square), where 0.5 was allowed and predicting no change gives 0.70. A change of insulator was 0.69 eV off for electrons, against 0.64, and 0.87 for holes, against 0.92. Without silica, both were about twice as far off as predicting no change. Against internal photoemission, the conduction edges of insulators other than silica lay 0.5 eV too low on silicon, on average, and 0.5 eV too high on germanium. Barriers for holes were 0.7 eV too high on average, and Al₂O₃'s and HfO₂'s on silicon 0.9 to 2.3 eV too high. Nine of the alloy channels weren't compared, SiGe among them. The channel's gap, which the barrier for electrons subtracts, is unchecked, as are the density, the permittivity and the bonds.", "properties": {}}, "caveats": ["By our own rule, a cell is partly crystallised if its cations' strongest Bragg peak is over half a perfect crystal's. Glassy ones have 0.15 to 0.4 of it, and some lie between.", "The hybrid's gaps of these glasses can miss those of real films by about 2 eV either way. Silica's is 9.9 eV against a measured 8.9 (Afanas'ev and Stesmans, 2000)."], "quench_ps": 14.7, "partly_crystallised": false, "density_g_cm3": 4.282, "optical_permittivity_zz": 3.125, "gap_ev": {"r2scan": 3.093, "hse06": 4.254, "dielectric_dependent_pbe0": 5.708, "dielectric_dependent_pbe0_with_vibrations": 5.411}, "cations": {"Al": {"anions_around": 4.55, "median_bond_angstrom": 1.805}, "Ga": {"anions_around": 4.3, "median_bond_angstrom": 1.876}}, "largest_force_left_ev_angstrom": 0.045, "structure_from_learned_potential": {"lattice_angstrom": [[11.381, 0.0, 0.0], [0.0, 11.381, 0.0], [0.0, 0.0, 11.381]], "sites_fractional": [["O", 0.8979, 0.5694, 0.025], ["O", 0.5636, 0.4298, 0.8142], ["O", 0.0964, 0.403, 0.9792], ["O", 0.7159, 0.138, 0.8694], ["Al", 0.4248, 0.5841, 0.992], ["O", 0.678, 0.5267, 0.1492], ["Al", 0.484, 0.3315, 0.9048], ["O", 0.7384, 0.6426, 0.4069], ["Al", 0.7801, 0.2245, 0.9828], ["O", 0.7103, 0.7846, 0.0573], ["O", 0.9235, 0.8236, 0.4266], ["O", 0.3155, 0.044, 0.1107], ["Ga", 0.3409, 0.8903, 0.7559], ["O", 0.4821, 0.8086, 0.723], ["Al", 0.4384, 0.6316, 0.3822], ["O", 0.9217, 0.1699, 0.9443], ["Al", 0.5924, 0.7006, 0.7923], ["Al", 0.3123, 0.1987, 0.7929], ["Al", 0.2317, 0.9906, 0.2316], ["Al", 0.1103, 0.204, 0.6652], ["Ga", 0.2262, 0.6916, 0.1883], ["Ga", 0.972, 0.0112, 0.9473], ["Ga", 0.0444, 0.7405, 0.5148], ["Ga", 0.2196, 0.9678, 0.4977], ["O", 0.1009, 0.7006, 0.9213], ["Al", 0.4126, 0.3362, 0.1249], ["Ga", 0.2463, 0.9998, 0.9667], ["O", 0.0294, 0.2602, 0.1404], ["Al", 0.5084, 0.3532, 0.407], ["O", 0.9045, 0.5121, 0.2825], ["O", 0.7324, 0.1487, 0.554], ["Ga", 0.0701, 0.2358, 0.9726], ["O", 0.5358, 0.99, 0.9541], ["O", 0.9, 0.9933, 0.2099], ["Ga", 0.1217, 0.4019, 0.1569], ["O", 0.8384, 0.9837, 0.6938], ["Ga", 0.9802, 0.5696, 0.8788], ["Al", 0.5139, 0.4871, 0.6799], ["O", 0.4946, 0.8912, 0.1451], ["O", 0.4082, 0.7009, 0.516], ["O", 0.5336, 0.707, 0.2888], ["O", 0.8735, 0.3948, 0.5007], ["Ga", 0.8017, 0.7656, 0.9136], ["Ga", 0.8049, 0.1568, 0.7143], ["O", 0.718, 0.8645, 0.2797], ["O", 0.6688, 0.8401, 0.5539], ["O", 0.299, 0.8559, 0.9187], ["O", 0.9554, 0.6013, 0.5507], ["O", 0.0807, 0.341, 0.5819], ["O", 0.6891, 0.8242, 0.8094], ["O", 0.8822, 0.4677, 0.7727], ["Al", 0.82, 0.8708, 0.1477], ["Ga", 0.0155, 0.3309, 0.4308], ["O", 0.1185, 0.0569, 0.5899], ["O", 0.3396, 0.3933, 0.4306], ["O", 0.9637, 0.1561, 0.6926], ["O", 0.6691, 0.3103, 0.3686], ["O", 0.7458, 0.2003, 0.1283], ["O", 0.9353, 0.7712, 0.1959], ["Ga", 0.4895, 0.84, 0.558], ["O", 0.0971, 0.0412, 0.2873], ["Ga", 0.3424, 0.3546, 0.5831], ["Ga", 0.8632, 0.5453, 0.4303], ["Ga", 0.7902, 0.2569, 0.4549], ["O", 0.5959, 0.0339, 0.6947], ["Ga", 0.9897, 0.4689, 0.6501], ["O", 0.5993, 0.6075, 0.6723], ["O", 0.1012, 0.5141, 0.7664], ["Al", 0.7289, 0.4317, 0.8025], ["O", 0.4905, 0.1918, 0.4786], ["O", 0.4802, 0.2225, 0.0311], ["O", 0.3164, 0.048, 0.8263], ["O", 0.5091, 0.915, 0.4088], ["O", 0.3243, 0.6766, 0.0654], ["O", 0.049, 0.9451, 0.8211], ["O", 0.1097, 0.0676, 0.0162], ["Ga", 0.4611, 0.0681, 0.3857], ["O", 0.9269, 0.2096, 0.3725], ["Al", 0.2525, 0.7082, 0.9173], ["Ga", 0.2111, 0.443, 0.8675], ["Ga", 0.9553, 0.6143, 0.1722], ["Ga", 0.2221, 0.5029, 0.396], ["O", 0.7115, 0.5972, 0.8859], ["O", 0.7507, 0.3752, 0.9523], ["O", 0.4713, 0.4439, 0.0271], ["Al", 0.748, 0.5197, 0.0182], ["Ga", 0.2902, 0.6466, 0.6228], ["O", 0.2686, 0.3523, 0.1437], ["Al", 0.9957, 0.9899, 0.6741], ["O", 0.3055, 0.028, 0.3648], ["O", 0.1128, 0.5746, 0.1668], ["Al", 0.0554, 0.7874, 0.7933], ["O", 0.3465, 0.9334, 0.5945], ["O", 0.3054, 0.6102, 0.3072], ["O", 0.1413, 0.8433, 0.4256], ["Al", 0.5745, 0.0848, 0.8387], ["Ga", 0.478, 0.059, 0.0958], ["O", 0.4913, 0.318, 0.2521], ["Al", 0.7024, 0.9176, 0.6835], ["O", 0.5456, 0.0913, 0.2439], ["O", 0.872, 0.9002, 0.9944], ["Ga", 0.5874, 0.2089, 0.622], ["O", 0.7189, 0.3019, 0.707], ["O", 0.1781, 0.8453, 0.1985], ["Ga", 0.5615, 0.8336, 0.0104], ["O", 0.175, 0.6056, 0.516], ["Ga", 0.7649, 0.8052, 0.4262], ["O", 0.149, 0.2205, 0.8212], ["O", 0.0335, 0.8331, 0.6446], ["O", 0.5105, 0.7005, 0.9311], ["Ga", 0.6313, 0.2347, 0.2276], ["O", 0.917, 0.7123, 0.8143], ["O", 0.5175, 0.365, 0.5817], ["Ga", 0.9749, 0.1353, 0.2303], ["Al", 0.5646, 0.857, 0.2759], ["O", 0.2762, 0.2266, 0.6432], ["O", 0.5334, 0.5093, 0.3865], ["O", 0.2365, 0.7486, 0.7388], ["Ga", 0.6446, 0.5815, 0.288], ["O", 0.3321, 0.336, 0.8644], ["O", 0.1147, 0.4033, 0.3326], ["O", 0.315, 0.5687, 0.8814], ["O", 0.4868, 0.2066, 0.7907], ["O", 0.3569, 0.5005, 0.6611], ["Ga", 0.021, 0.8853, 0.2959]]}, "structure_after_r2scan": {"lattice_angstrom": [[11.567, 0.262, 0.527], [0.262, 11.124, -0.02], [0.527, -0.02, 11.578]], "sites_fractional": [["O", 0.914, 0.5595, 0.0153], ["O", 0.5179, 0.4512, 0.8514], ["O", 0.1026, 0.394, 0.0155], ["O", 0.7115, 0.1552, 0.8492], ["Al", 0.4354, 0.5667, 0.9603], ["O", 0.6928, 0.5111, 0.1512], ["Al", 0.4551, 0.3259, 0.9228], ["O", 0.764, 0.6328, 0.3841], ["Al", 0.7729, 0.2366, 0.9626], ["O", 0.7027, 0.7923, 0.0474], ["O", 0.9286, 0.8253, 0.4017], ["O", 0.3022, 0.0278, 0.1176], ["Ga", 0.3429, 0.8944, 0.7546], ["O", 0.4812, 0.7946, 0.7059], ["Al", 0.4374, 0.6151, 0.3864], ["O", 0.9173, 0.1802, 0.9543], ["Al", 0.5909, 0.7088, 0.7736], ["Al", 0.2962, 0.2069, 0.8001], ["Al", 0.2263, 0.9705, 0.2463], ["Al", 0.1005, 0.2107, 0.6817], ["Ga", 0.2454, 0.6713, 0.2008], ["Ga", 0.9693, 0.0191, 0.9468], ["Ga", 0.0385, 0.7677, 0.5049], ["Ga", 0.2239, 0.9615, 0.5143], ["O", 0.1129, 0.7633, 0.9382], ["Al", 0.3973, 0.3324, 0.148], ["Ga", 0.2451, 0.9957, 0.9734], ["O", 0.0209, 0.2531, 0.1576], ["Al", 0.5091, 0.3375, 0.4204], ["O", 0.9373, 0.502, 0.2465], ["O", 0.7252, 0.1746, 0.5656], ["Ga", 0.0606, 0.2366, 0.9868], ["O", 0.538, 0.989, 0.9529], ["O", 0.8912, 0.9968, 0.1989], ["Ga", 0.0893, 0.4017, 0.1858], ["O", 0.8365, 0.9843, 0.6588], ["Ga", 0.9579, 0.5766, 0.8594], ["Al", 0.5541, 0.4468, 0.696], ["O", 0.4861, 0.879, 0.1474], ["O", 0.4041, 0.7008, 0.5121], ["O", 0.5384, 0.689, 0.2906], ["O", 0.8637, 0.3999, 0.4771], ["Ga", 0.7958, 0.7853, 0.8995], ["Ga", 0.7904, 0.208, 0.7055], ["O", 0.7139, 0.8589, 0.2677], ["O", 0.6693, 0.8409, 0.537], ["O", 0.3276, 0.8563, 0.919], ["O", 0.9942, 0.6061, 0.5093], ["O", 0.0708, 0.3381, 0.5909], ["O", 0.6913, 0.8248, 0.7863], ["O", 0.9027, 0.5029, 0.7302], ["Al", 0.809, 0.8786, 0.1315], ["Ga", 0.0071, 0.3084, 0.4566], ["O", 0.1169, 0.0677, 0.5961], ["O", 0.3513, 0.3741, 0.4498], ["O", 0.9462, 0.1713, 0.6988], ["O", 0.665, 0.2892, 0.3547], ["O", 0.7106, 0.2017, 0.0957], ["O", 0.9275, 0.7737, 0.1672], ["Ga", 0.488, 0.8371, 0.5455], ["O", 0.084, 0.0217, 0.2873], ["Ga", 0.3146, 0.3988, 0.6054], ["Ga", 0.9015, 0.5416, 0.4007], ["Ga", 0.7805, 0.2658, 0.4447], ["O", 0.5876, 0.032, 0.6922], ["Ga", 0.0475, 0.5024, 0.636], ["O", 0.6423, 0.5769, 0.701], ["O", 0.1019, 0.5184, 0.7955], ["Al", 0.7541, 0.4863, 0.7824], ["O", 0.4923, 0.1688, 0.4667], ["O", 0.4492, 0.2159, 0.046], ["O", 0.3051, 0.0509, 0.8277], ["O", 0.504, 0.9036, 0.3973], ["O", 0.3434, 0.6778, 0.0703], ["O", 0.0404, 0.9659, 0.8095], ["O", 0.1007, 0.0609, 0.0188], ["Ga", 0.4464, 0.057, 0.3737], ["O", 0.9246, 0.1903, 0.391], ["Al", 0.2547, 0.7239, 0.9543], ["Ga", 0.2002, 0.4584, 0.9001], ["Ga", 0.9785, 0.6205, 0.1394], ["Ga", 0.252, 0.4298, 0.3499], ["O", 0.7481, 0.6107, 0.8915], ["O", 0.77, 0.3906, 0.9269], ["O", 0.4365, 0.4401, 0.0484], ["Al", 0.7653, 0.5192, 0.0178], ["Ga", 0.3071, 0.6464, 0.6408], ["O", 0.255, 0.3557, 0.2051], ["Al", 0.9831, 0.0013, 0.6718], ["O", 0.2935, 0.0253, 0.3672], ["O", 0.1306, 0.5758, 0.1588], ["Al", 0.0748, 0.8062, 0.7939], ["O", 0.3574, 0.9473, 0.5961], ["O", 0.3088, 0.5846, 0.3198], ["O", 0.1749, 0.8277, 0.4462], ["Al", 0.5753, 0.0892, 0.8383], ["Ga", 0.4635, 0.0516, 0.096], ["O", 0.4814, 0.3173, 0.2632], ["Al", 0.7076, 0.9209, 0.6613], ["O", 0.5331, 0.0827, 0.2328], ["O", 0.8522, 0.9219, 0.9832], ["Ga", 0.5629, 0.1746, 0.6032], ["O", 0.7077, 0.359, 0.7113], ["O", 0.174, 0.8246, 0.2121], ["Ga", 0.5513, 0.8244, 0.0066], ["O", 0.2058, 0.535, 0.5852], ["Ga", 0.7693, 0.8004, 0.4049], ["O", 0.1325, 0.2226, 0.8304], ["O", 0.0303, 0.8402, 0.644], ["O", 0.5223, 0.6936, 0.9171], ["Ga", 0.6169, 0.2261, 0.2194], ["O", 0.9368, 0.7351, 0.824], ["O", 0.5277, 0.339, 0.5851], ["Ga", 0.9702, 0.1275, 0.2415], ["Al", 0.5637, 0.84, 0.265], ["O", 0.271, 0.2524, 0.6586], ["O", 0.5428, 0.4962, 0.3986], ["O", 0.233, 0.772, 0.7275], ["Ga", 0.6556, 0.5633, 0.2939], ["O", 0.3081, 0.3331, 0.8897], ["O", 0.0973, 0.4004, 0.3597], ["O", 0.3015, 0.5828, 0.8896], ["O", 0.476, 0.2081, 0.8082], ["O", 0.4046, 0.5124, 0.6692], ["Ga", 0.0067, 0.8787, 0.2589]]}, "run_times": ["r²SCAN and HSE06 on the channel's crystal in our DFT code (8 atoms): 28 s on 16 vCPUs (AMD EPYC).", "melt, quench and vibrations of the glass with PET-MAD, 6 runs (125 atoms): 1,431 to 3,516 s each on 4 vCPUs (AMD EPYC, Intel Xeon).", "r²SCAN relaxation of the glass in our DFT code, 6 runs (125 atoms): 185 to 654 s each on 16 vCPUs (AMD EPYC, Intel Xeon).", "levels of the glass in our DFT code, once with HSE06 and twice with dielectric-dependent PBE0, 6 runs (125 atoms): 289 to 630 s each on 16 vCPUs (AMD EPYC, Intel Xeon).", "melt and quench of the insulator on the channel with PET-MAD, 10 runs (270 atoms): 1,260 to 2,231 s each on 16 vCPUs (AMD EPYC).", "r²SCAN relaxation of the stack in our DFT code, 10 runs (270 atoms): 179 to 487 s each on 16 vCPUs (AMD EPYC, Intel Xeon)."]}